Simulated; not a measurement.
{"formula": "LiBaCeO3", "space_group": "Cmcm", "property": "magnetic ordering temperature, exchange couplings and magnons", "method": {"name": "r²SCAN+U (U = 1 eV on Ce) fit to collinear orders' energies, with a classical Monte Carlo", "program": "The DFT code and UppASD 6.0.2", "known_error": "Our tests had too few crystals with such spins to give its error."}, "notes": ["The couplings are from the energies of collinear orders, with the relaxed crystal held. 12 runs were made, in cells of up to 24 atoms. The k-meshes have 48 to 96 points.", "The Curie–Weiss temperature is much rougher than an ordering temperature, and can have the wrong sign where couplings compete.", "With the same couplings, quantum spins S would have mean-field and Curie–Weiss temperatures (S + 1)/S times as large as these classical ones.", "With a U the couplings and magnons may still be too strong. Classical spins order too low, which can hide that in the temperature.", "The remaining notes are on the crystal's structure and ground state.", "In our tests on UO₂, CeO₂ and CeF₃, the gap in r²SCAN+U was about 1 to 3 eV too narrow (against the measured gaps in Chen and Kaltsoyannis, J. Phys. Chem. C 126, 11426, 2022; Lukens et al., Chemical Science, 2023; and Itoh et al., Journal of Luminescence, 2009).", "r²SCAN+U can choose the wrong magnetic order, or give one to a crystal that really has none."], "caution": "Some of these results are doubtful; see the notes after them.", "values": {"neel_temperature_K": null}, "structure": {"cell": {"a": 3.621, "b": 11.587, "c": 9.184}, "sites": [["Li", "4c", 0, 0.4703, 0.25], ["Ba", "4c", 0, 0.745, 0.25], ["Ce", "4a", 0, 0, 0], ["O", "4c", 0, 0.0636, 0.25], ["O", "8f", 0, 0.3789, 0.079]], "relaxed_in": "r²SCAN+U (U = 1 eV on Ce)", "starting_structure": "a calculated one from the Alexandria database"}, "ground_state": {"method": "r²SCAN+U", "program": "dft", "energy_above_hull_meV_per_atom": 18, "magnetic_order": "antiferromagnetic"}, "notes_on_the_results": {"notes": ["Because of the f moments of Ce, none of the figures below is given as a value.", "They are fitted to E = −Σ J e·e over pairs of unit vectors, so a positive J favours parallel spins. There are 4 couplings, out to 6.1 Å, which take in those of longer bonds. The model lacks a coupling between spins two steps apart along a row of neighbours, at 7.2 Å, which no order in a merely doubled cell can show. The fit misses the energies by 0.01 meV per spin, where those energies span 1.6 meV per spin. The spins are Ce 1.0 μB, by the orders' net moments. Spin–orbit coupling is left out, and the functional describes the f moments of Ce badly, so what follows may be far from the truth.", "The chief couplings in meV, each with the first atom's number of such neighbours and how their spins lie: Ce–Ce −0.57 (2 at 3.62 Å, opposed), −0.20 (2 at 4.59 Å, opposed), −0.01 (4 at 5.85 Å, parallel), −0.05 (4 at 6.07 Å, half opposed).", "All of one atom's couplings add up to: Ce +1.50 meV. In such a sum each counts as positive where it favours this order. In the model, parallel spins lie 1.6 meV per spin above this order, with the structure held.", "This order isn't quite stable in the model, but cooling it in UppASD finds nothing that is lower by a thousandth of its energy.", "In a classical Monte Carlo (UppASD) it orders at 1.0 K, against 5.8 K in mean field. In one direction the order has next to no stiffness, so the Monte Carlo's figure depends much on the shape of the sample that was simulated, and isn't given as a value. The Curie–Weiss temperature is −6.9 K for these classical spins.", "Magnons, by UppASD's linear spin-wave theory without anisotropy: their band is 3.2 meV wide, and long waves travel at 1.5 km/s in the fastest direction. The long waves' speed in the slowest direction couldn't be settled."]}, "run_times": {"this_property": ["r²SCAN+U single point, 10 runs (24 atoms, spin-polarised): from 13 s to 91 s (both of those: 48 k-points) on 16 vCPUs, summing to 7.4 min.", "r²SCAN+U single point, 2 runs (12 atoms, 96 k-points, spin-polarised): 75 to 78 s each on 4 vCPUs (Intel Xeon).", "UppASD, classical Heisenberg Monte Carlo temperature scan with the model's ground state and spin waves (4 spins and 24 couplings per cell, supercells of some thousands of spins): 19 s on 16 vCPUs (Intel Xeon).", "Together these used 2.2 vCPU-hours."]}}